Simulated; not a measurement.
{"formula": "Li2PdSb", "space_group": "F-43m", "property": "surface energy and work function", "of": {"face": "(1 1 1)", "terminations": ["Li, with Sb at 0.92 Å beneath it as cut", "Li, with Pd at 0.92 Å beneath it as cut"]}, "method": {"name": "r²SCAN on a slab", "program": "dft", "known_error": "In our r²SCAN tests, work functions were 0.2 eV too low on average and up to 0.7 (37 faces of 16 crystals), and five elements' mean surface energies within 21% of measurement; compounds' are untested."}, "notes": ["The surface stress is rough: in our test on one face of a metal, it went from 0.8 to 1.9 N/m with the mesh and the thickness.", "The cut breaks 23.0 Li–Pd (2.75 to 3.17 Å), 23.0 Li–Sb (2.75 to 3.17 Å), 17.2 Li–Li (2.75 Å) and 5.7 Pd–Sb (2.75 Å) bonds per nm², for the two new faces together.", "The slab's two sides differ, so its energy and stress are their means, and any pair of numbers is in the order of the terminations.", "The slab is bare and stoichiometric. A learned potential (PET-OMat) chose its cut and starting positions, from which r²SCAN relaxed it, with its middle held. A reconstruction may have been missed, and no other thickness was tried.", "The values leave out spin–orbit coupling."], "structure": {"cell": {"a": 6.343}, "sites": [["Li", "4a", 0, 0, 0], ["Li", "4c", 0.25, 0.25, 0.25], ["Pd", "4b", 0.5, 0.5, 0.5], ["Sb", "4d", 0.75, 0.75, 0.75]], "relaxed_in": "r²SCAN", "starting_structure": "a calculated one from the Materials Project", "slab": {"atoms": 16, "thickness_A": 14.6, "surface_cell": {"a": 4.49, "b": 4.49, "gamma": 120.0}}}, "values": {"mean_surface_energy_J_per_m2": 0.59, "work_function_eV": [2.97, 2.94], "mean_tensile_surface_stress_averaged_over_directions_N_per_m": 0.1, "outer_atoms_move_out_from_slab_middle_A": [{"Li": -0.03}, {"Li": -0.16}]}, "ground_state": {"method": "r²SCAN", "program": "dft", "energy_above_hull_meV_per_atom": 0, "magnetic_order": "none"}, "run_times": {"this_property": ["The learned potential PET-OMat, first guess at the structure, which DFT may not use (4 atoms): 8 s on 4 vCPUs (AMD EPYC).", "The learned potential PET-OMat, screening and relaxations of candidate slabs, 3 runs (at most 112 atoms): from 20 s (1 face) to 1.8 min (8 faces) on 16 vCPUs (AMD EPYC), summing to 2.6 min.", "r²SCAN relaxation in a fixed cell, 5 runs (cell with vacuum, 4 steps): from 9 s (16 atoms, 81 k-points) to 55 s (40 atoms, 45 k-points) on 16 vCPUs (AMD EPYC), summing to 2.3 min.", "r²SCAN single point, 6 runs: from 11 s (16 atoms, 169 k-points, cell with vacuum) to 82 s (8 atoms, 1,911 k-points) on 16 vCPUs, summing to 4.0 min.", "r²SCAN single point, 4 runs: from 69 s (4 atoms, 3,042 k-points) to 2.3 min (4 atoms, 3,393 k-points) on 4 vCPUs (Intel Xeon), summing to 6.8 min.", "Together these used 2.8 vCPU-hours.", "These runs were for 5 cuts of its faces together."]}}